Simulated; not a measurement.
{"formula": "Ba2ZnSn2", "space_group": "C2/m", "property": "electric field gradients and quadrupole couplings", "method": {"name": "r²SCAN", "program": "dft", "known_error": "In our tests on 74 crystals, 83 quadrupole couplings of various elements lay typically 10% from the measured ones, and within 25% four times in five, though small ones can be far off."}, "notes": ["The gradients are for atoms at rest. Vzz is the tensor's principal value of largest size. A coupling is the size of eQVzz/h, for the isotope's tabulated quadrupole moment Q (Stone, IAEA, INDC(NDS)-0833, 2021). A site's number counts its element's sites in the structure's order.", "Spin–orbit coupling is left out, which can move the gradients at and beside Sn. In our tests it moved some heavy elements' by next to nothing, and Bi's in Bi₂Se₃ by over half.", "At Ba1, Ba2, Sn1 and Sn2, a coarser mesh of k-points may change the gradient by up to a quarter, or by 0.04 × 10²¹ V/m² where it is small."], "caution": "Some of these results are doubtful; see the notes after them.", "structure": {"cell": {"a": 12.018, "b": 5.205, "c": 12.252, "beta": 119.75}, "sites": [["Ba", "4i", 0.0129, 0, 0.3334], ["Ba", "4i", 0.1863, 0, 0.1072], ["Zn", "4i", 0.2821, 0, 0.6448], ["Sn", "4i", 0.3553, 0, 0.4474], ["Sn", "4i", 0.4917, 0, 0.1194]], "relaxed_in": "r²SCAN", "starting_structure": "a guess, made by putting other elements into a known structure and scaling its cell"}, "values": {"sites": {"Ba1": {"Vzz_1e21_V_per_m2": 8.84, "asymmetry": 0.23, "isotope": "137Ba", "quadrupole_coupling_size_MHz": 50.5, "highest_NQR_line_MHz": 25.5}, "Ba2": {"Vzz_1e21_V_per_m2": -2.73, "asymmetry": 0.09, "isotope": "137Ba", "quadrupole_coupling_size_MHz": 15.6, "highest_NQR_line_MHz": 7.8}, "Zn": {"Vzz_1e21_V_per_m2": -1.91, "asymmetry": 0.45, "Vzz_axis": "at 13° to its shortest bond (to Sn)", "isotope": "67Zn", "quadrupole_coupling_size_MHz": 5.64, "highest_NQR_line_MHz": 1.63}, "Sn1": {"Vzz_1e21_V_per_m2": 13.3, "asymmetry": 0.64}, "Sn2": {"Vzz_1e21_V_per_m2": -19.0, "asymmetry": 1.0}}}, "ground_state": {"method": "r²SCAN", "program": "dft", "energy_above_hull_meV_per_atom": 51, "magnetic_order": "none"}, "notes_on_the_results": {"notes": ["Where the asymmetry is near 1, Vzz's sign and axis say little."]}, "run_times": {"this_property": ["r²SCAN single point with electric field gradients, 2 runs (10 atoms): 20 s (588 k-points) and 38 s (1,200 k-points) on 16 vCPUs (AMD EPYC)."]}}